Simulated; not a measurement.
{"formula": "Ca2YMoO6", "space_group": "P2_1/c", "property": "relaxed structure and formation energy", "method": {"name": "r²SCAN+U (U = 2.7 eV on Mo)", "program": "dft", "known_error": "On oxides and halides with a U in our tests, it missed measured formation enthalpies by 0.03 eV per atom and volumes by 1% on average. Its competing phases and elements may have used any of our builds. Put on one zero, their energies agreed within 0.13 meV per atom in nine of ten, but about one magnetic run in fifty ended in another state."}, "notes": ["A learned potential took the relaxation's first steps, and DFT finished it. No distortion of lower symmetry was looked for, except any that an order of spins or orbitals brings, so the crystal may be unstable against one.", "The hull is built from a list of measured and predicted phases of these elements, in the same method. Most of those were relaxed by a learned potential and then loosely by DFT, which in a few left the potential's cell as it was.", "The energies of the metals with a U, and of O₂, F₂ and Cl₂, each have a shift that is fitted to measured formation enthalpies.", "A label such as O1 counts that element's sites, in the structure's order.", "The formation energy is relative to fcc Ca, hcp Y (ferromagnetic in r²SCAN, unlike the real metal; the moments lower that metal by about 40 meV per Y atom), Mo's fitted energy and O₂'s fitted energy.", "Our list of phases has no other structure of this formula, so none was compared.", "The gap in r²SCAN+U may be too narrow, but a U on Mo or W can also open a gap in a crystal that is really a metal.", "r²SCAN+U can choose the wrong magnetic order, or give one to a crystal that really has none.", "A U can give moments to a compound with one d electron that really has none, as it does the metal SrVO₃, and VO₂, whose ions really pair."], "caution": "Some of these results are doubtful; see the notes after them.", "values": {"formation_energy_eV_per_atom": -3.078, "energy_above_hull_meV_per_atom": 30, "band_gap_eV": 0.87, "gap_is_direct": false, "least_direct_gap_eV": 1.15, "density_g_per_cm3": 4.63, "volume_Å3_per_atom": 12.94, "magnetic_order": "ferromagnetic", "kind_of_order_is_decided_in_this_method": false, "net_moment_μB_per_formula_unit": 1.0, "dimensions_of_bonding": 3, "is_polar": false, "nearest_neighbours_Å": {"Mo–O": 1.92, "Y–O": 2.22, "Ca–O": 2.31}, "neighbours": {"Ca": "8 O at 2.31 to 2.87 Å [1 more O at 3.39 Å]", "Y": "6 O (2 at 2.22, 2 at 2.23 and 2 at 2.27 Å) [YO₆ octahedron, angles 85 to 95°]", "Mo": "6 O (2 at 1.92 and 4 at 2.02 Å) [MoO₆ octahedron]", "O1": "1 Mo at 1.92 Å, 1 Y at 2.27 Å and 3 Ca (1 at 2.37, 1 at 2.71 and 1 at 2.83 Å)", "O2": "1 Mo at 2.02 Å, 1 Y at 2.22 Å and 3 Ca (1 at 2.35, 1 at 2.63 and 1 at 2.87 Å)", "O3": "1 Mo at 2.02 Å, 1 Y at 2.23 Å and 2 Ca at 2.31 and 2.38 Å"}, "shortest_distances_of_other_pairs_Å": {"Ca–Y": 3.26, "Ca–Mo": 3.26, "Ca–Ca": 3.92}, "lowest_mixture_of_other_formulas": [{"formula": "Ca3MoO6", "space_group": "R-3", "share_of_atoms": 0.5, "formation_energy_eV_per_atom": -2.917, "structure_is_from": "Alexandria"}, {"formula": "Y2O3", "space_group": "Ia-3", "share_of_atoms": 0.25, "formation_energy_eV_per_atom": -3.96, "structure_is_from": "the Materials Project"}, {"formula": "CaMoO3", "space_group": "P2_1/c", "share_of_atoms": 0.25, "formation_energy_eV_per_atom": -2.637, "structure_is_from": "the Materials Project"}], "energy_above_that_mixture_meV_per_atom": 30}, "structure": {"cell": {"a": 5.547, "b": 5.792, "c": 9.839, "beta": 125.08}, "sites": [["Ca", "4e", 0.2385, 0.0566, 0.7499], ["Y", "2a", 0, 0, 0], ["Mo", "2d", 0.5, 0, 0.5], ["O", "4e", 0.1656, 0.1762, 0.4492], ["O", "4e", 0.2564, 0.7099, 0.4354], ["O", "4e", 0.377, 0.0494, 0.2652]], "relaxed_in": "r²SCAN+U (U = 2.7 eV on Mo)", "before_relaxation": {"source": "a calculated one from the Alexandria database", "space_group": "P2_1/c", "cell": {"a": 5.633, "b": 5.83, "c": 9.904, "beta": 124.52}, "sites": [["Ca", "4e", 0.2339, 0.0528, 0.7448], ["Y", "2a", 0, 0, 0], ["Mo", "2d", 0.5, 0, 0.5], ["O", "4e", 0.149, 0.1839, 0.4439], ["O", "4e", 0.2688, 0.7185, 0.4391], ["O", "4e", 0.3741, 0.0495, 0.2633]]}}, "notes_on_the_results": {"notes": ["Through its 8 O, Ca shares faces with 1 Y and 1 Mo, edges with 4 Ca, 2 Y and 2 Mo, and corners with 6 Ca, 1 Y and 1 Mo. Through its 6 O, Y shares faces with 2 Ca, edges with 4 Ca, and corners with 2 Ca and 6 Mo. Through its 6 O, Mo shares faces with 2 Ca, edges with 4 Ca, and corners with 2 Ca and 6 Y.", "The magnetic order is undecided, since the lowest states are too close to rank with confidence.", "The gap depends on the order: in r²SCAN+U and on the same k-points, another state, with opposed spins and no net moment, has a gap that is 0.39 eV wider.", "Occupations of the d shells' natural orbitals, out of 1 for each spin, with U = 2.7 eV on Mo: Mo, majority 0.97, 0.41, 0.38, 0.34, 0.32 and minority 0.38 × 2, 0.29, 0.28, 0.22.", "The electrons with a U may settle in several states, and this is the lowest that a search found in this cell.", "The band gap is indirect, from the zone-boundary point k = (0.5, 0, −1) to Γ. Both edges of the gap belong to the majority spin. The least direct gap within one spin lies at a point near k = (0.05, 0, 0.35). Here k is in the reciprocal axes of the conventional cell."]}, "run_times": {"relaxation_and_ground_state": ["The learned potential PET-MAD, first guess at the structure, which DFT may not use (20 atoms): 15 s on 4 vCPUs (AMD EPYC).", "r²SCAN+U single point, 5 runs (20 atoms): from 13 s (24 k-points, spin-polarised, light settings) to 39 s (36 k-points, spin-polarised) on 4 vCPUs (AMD EPYC), summing to 1.8 min.", "r²SCAN+U single point, 16 runs (spin-polarised): from 11 s (20 atoms, 72 k-points, light settings) to 84 s (40 atoms, 80 k-points) on 16 vCPUs (AMD EPYC), summing to 8.9 min.", "r²SCAN+U search for the lowest filling of the orbitals, 2 runs (20 atoms, 12 k-points, spin-polarised, light settings): 19 s to 3.9 min each on 4 vCPUs (AMD EPYC).", "r²SCAN+U relaxation, 2 runs (20 atoms, spin-polarised): 19 s (72 k-points, 2 steps) and 41 s (36 k-points, 18 steps) on 16 vCPUs (AMD EPYC).", "r²SCAN+U single point with band energies, 2 runs (20 atoms, 160 k-points, spin-polarised): 27 s (bands at 30 k-points) and 50 s (bands at 163 k-points) on 16 vCPUs (AMD EPYC).", "Together these used 3.4 vCPU-hours."]}}